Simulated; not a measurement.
{"formula": "Sr2CuWO6", "space_group": "I4/m", "property": "phonon spectrum", "method": {"name": "harmonic phonons by finite displacements in r²SCAN", "program": "The DFT code for the forces and phonopy 4.13 for the interpolation, with our own scripts for the force constants and sums", "known_error": "In our tests of r²SCAN on magnetic insulators, mostly with a U, the highest optical frequency at Γ, without any longitudinal shift, was typically 1% from the measured one and at worst 35% (17 crystals), and the entropy, which lacks the spins' part, up to 22% too low (4)."}, "notes": ["The force constants are from frozen waves at 8 distinct wavevectors, on a superlattice that is at least 10 Å across.", "Its magnetic state has less symmetry than its space group, as has any distortion that comes with it, which can split modes, and where it makes two kinds of one named point, the softer is listed.", "The LO–TO splitting is from Born charges and ε∞ found by perturbation theory with PBEsol+U, on the crystal as relaxed in PBEsol+U, with a U of 7 eV on Cu and 6.2 eV on W, so the longitudinal modes and the highest frequency are less sure than the rest.", "The sums over the modes are given whether or not the crystal survives to each temperature, and leave out anharmonicity, thermal expansion and the spins' part.", "An instability between the calculated wavevectors could be missed, as could a weak one to a uniform strain.", "The Debye temperature is that of a Debye spectrum with the same mean frequency, and can lie far from the usual one, which rests on the sound waves.", "The dispersion's lines are in the reciprocal axes of the conventional cell, and run from Γ up to the wave that doubles the primitive cell. A point with * is interpolated, which is least sure for the lowest branches, and can make a real mode imaginary. At ζ = 0 the longitudinal modes have their shift for that direction. The moments make some equivalent directions unlike. Each line is only one of those, and its indices don't say which.", "Wavevectors q are in the reciprocal axes of the conventional cell.", "The values leave out spin–orbit coupling.", "The remaining notes are on the crystal's structure and ground state.", "r²SCAN can choose the wrong magnetic order, or give one to a crystal that really has none."], "caution": "The crystal's structure or ground state is in some doubt; see the notes after the results.", "structure": {"cell": {"a": 5.391, "c": 8.543}, "sites": [["Sr", "4d", 0, 0.5, 0.25], ["Cu", "2a", 0, 0, 0], ["W", "2b", 0, 0, 0.5], ["O", "4e", 0, 0, 0.2753], ["O", "8h", 0.2062, 0.3, 0]], "relaxed_in": "r²SCAN", "starting_structure": "a measured one from the Crystallography Open Database"}, "values": {"has_imaginary_modes": false, "highest_frequency_cm-1": 842, "optical_frequencies_at_gamma_cm-1": [72, 73, 125, 130, 130, 143, 143, 146, 155, 212, 215, 216, 266, 273, 275, 303, 308, 317, 427, 427, 453, 586, 589, 595, 622, 622, 842], "frequencies_at_zone_boundary_cm-1": {"q = (1/2, 1/2, 0)": [63, 76, 82, 99, 103, 125, 132, 138, 139, 164, 172, 205, 224, 230, 262, 265, 272, 303, 363, 379, 398, 400, 440, 460, 578, 591, 616, 620, 757, 811], "q = (1/2, 0, 1/2)": [65, 87, 96, 98, 106, 122, 140, 150, 153, 156, 171, 191, 200, 225, 240, 256, 282, 289, 302, 356, 411, 422, 425, 458, 537, 554, 621, 663, 751, 831], "q = (0, 0, 1)": [77, 77, 95, 98, 98, 129, 129, 130, 149, 155, 194, 195, 210, 225, 227, 276, 295, 298, 333, 335, 395, 395, 429, 470, 593, 606, 617, 618, 717, 830]}, "dispersion_cm-1": {"(ζ, 0, 0)": {"ζ = 0": [0, 0, 0, 72, 73, 125, 130, 142, 143, 143, 146, 155, 212, 216, 239, 266, 274, 280, 303, 317, 417, 427, 427, 453, 586, 589, 595, 622, 750, 842], "ζ = 1/2*": [68, 84, 89, 99, 121, 129, 131, 138, 147, 160, 169, 193, 200, 236, 244, 267, 282, 290, 300, 346, 402, 414, 445, 449, 537, 585, 589, 663, 756, 830], "ζ = 1": [77, 77, 95, 98, 98, 129, 129, 130, 149, 155, 194, 195, 210, 225, 227, 276, 295, 298, 333, 335, 395, 395, 429, 470, 593, 606, 617, 618, 717, 830]}, "(ζ, ζ, 0)": {"ζ = 0": [0, 0, 0, 72, 73, 125, 130, 142, 143, 143, 146, 155, 212, 215, 238, 266, 275, 281, 305, 317, 416, 427, 427, 453, 586, 589, 595, 622, 749, 842], "ζ = 1/4*": [39, 70, 93, 107, 111, 120, 122, 134, 139, 145, 164, 186, 212, 219, 244, 265, 281, 287, 319, 335, 419, 428, 436, 444, 582, 583, 593, 616, 760, 833], "ζ = 1/2": [63, 76, 82, 99, 103, 125, 132, 138, 139, 164, 172, 205, 224, 230, 262, 265, 272, 303, 363, 379, 398, 400, 440, 460, 578, 591, 616, 620, 757, 811]}, "(0, 0, ζ)": {"ζ = 0": [0, 0, 0, 72, 73, 125, 130, 130, 143, 143, 152, 201, 212, 215, 216, 266, 273, 275, 303, 308, 427, 427, 439, 453, 589, 595, 622, 622, 712, 842], "ζ = 1/2*": [51, 51, 91, 111, 111, 111, 133, 133, 146, 147, 151, 176, 212, 226, 228, 271, 289, 290, 309, 313, 415, 415, 435, 462, 591, 598, 620, 620, 715, 837], "ζ = 1": [77, 77, 95, 98, 98, 129, 129, 130, 149, 155, 194, 195, 210, 225, 227, 276, 295, 298, 333, 335, 395, 395, 429, 470, 593, 606, 617, 618, 717, 830]}}, "density_of_states": {"bin_width_cm-1": 50, "percent_of_modes": [1, 11, 18, 10, 9, 11, 4, 4, 9, 3, 1, 6, 5, 1, 1, 2, 3]}, "mean_frequency_cm-1": 312, "mean_frequency_by_element_cm-1": {"Sr": 126, "Cu": 207, "W": 193, "O": 412}, "debye_temperature_of_the_mean_frequency_K": 599, "widest_gap_cm-1": 67, "branch_groups": [{"branches": 24, "range_cm-1": [0, 470], "kinetic_energy_percent": {"O": 51, "Sr": 25, "Cu": 12, "W": 12}}, {"branches": 4, "range_cm-1": [537, 664], "kinetic_energy_percent": {"O": 97}}, {"branches": 1, "range_cm-1": [712, 760], "kinetic_energy_percent": {"O": 96}}, {"branches": 1, "range_cm-1": [811, 842], "kinetic_energy_percent": {"O": 99}}], "zero_point_energy_meV_per_atom": 58.1, "vibrational_free_energy_meV_per_atom": {"50 K": 58, "100 K": 56, "200 K": 44, "298 K": 23, "600 K": -76, "1000 K": -265}, "vibrational_entropy_J_per_K_mol_atoms": {"50 K": 1.9, "100 K": 6.8, "200 K": 16.1, "298 K": 23.5, "600 K": 38.9, "1000 K": 51.1}, "isochoric_heat_capacity_J_per_K_mol_atoms": {"50 K": 4.3, "100 K": 10.1, "200 K": 16.8, "298 K": 20.1, "600 K": 23.4, "1000 K": 24.4}, "isochoric_specific_heat_at_298_K_J_per_g_K": 0.387, "mean_on_site_force_constant_N_per_m": {"Sr": 96, "Cu": 189, "W": 606, "O": 199}, "rms_displacement_along_one_axis_at_298_K_Å": {"Sr": 0.091, "Cu": 0.074, "W": 0.062, "O": 0.099}, "rms_displacement_along_one_axis_at_0_K_Å": {"Sr": 0.042, "Cu": 0.039, "W": 0.027, "O": 0.06}, "rms_displacement_by_axis_at_298_K_Å": {"Sr": {"c": 0.102, "perpendicular to c": 0.085}, "Cu": {"c": 0.095, "perpendicular to c": 0.061}, "W": {"c": 0.071, "perpendicular to c": 0.057}, "O": {"c": 0.112, "perpendicular to c": 0.092}}}, "measured": ["Measured: Debye temperature 361 K (polycrystal, calorimetric, T^3 term of the heat capacity below 10 K).", "Measured: highest zone-centre phonon 857 cm⁻¹ (polycrystal, 295 K, Raman)."], "ground_state": {"method": "r²SCAN", "program": "dft", "energy_above_hull_meV_per_atom": 24, "magnetic_order": "antiferromagnetic"}, "notes_on_the_results": {"notes": ["The optical frequencies at Γ are without the shift of the longitudinal modes, which takes none above the highest.", "The zone's boundary is listed only where a wave doubles the cell. The softest mode there has 61% of its kinetic energy on O and 39% on Sr. O moves furthest.", "The forces are those of its calculated antiferromagnetic order at 0 K.", "The remaining notes are on the crystal's structure and ground state.", "Learned potentials relaxed some other structures of this formula and put them higher, and DFT didn't calculate them, so one may still be lower.", "Without a U, the gap in r²SCAN of a compound with moments on an open d shell can be several times too narrow."]}, "run_times": {"this_property": ["r²SCAN single point, 153 runs (spin-polarised): from 18 s (20 atoms, 96 k-points) to 1.8 min (40 atoms, 48 k-points) on 16 vCPUs (AMD EPYC), summing to 2.5 h.", "PBEsol+U single point, 4 runs (20 atoms, spin-polarised): from 8 s (24 k-points, light settings) to 29 s (48 k-points) on 4 vCPUs, summing to 67 s.", "PBEsol+U single point (20 atoms, 168 k-points, spin-polarised): 28 s on 16 vCPUs (AMD EPYC).", "PBEsol+U search for the lowest filling of the orbitals, 2 runs (20 atoms, 12 k-points, spin-polarised, light settings): 4 to 17 s each on 4 vCPUs.", "PBEsol+U relaxation (20 atoms, 48 k-points, spin-polarised, 6 steps): 17 s on 16 vCPUs (AMD EPYC).", "PBEsol+U single point with band energies, 2 runs (20 atoms, 168 k-points, spin-polarised): 34 s (bands at 111 k-points) and 40 s (bands at 170 k-points) on 16 vCPUs (AMD EPYC).", "PBEsol+U DFPT permittivity and Born charges with their ground state (20 atoms, 75 k-points, 144-point k-mesh for the field's response in a reduced basis, spin-polarised): 4.4 min on 16 vCPUs (AMD EPYC).", "phonopy, phonon spectrum and thermal properties from given force constants (10 atoms): 5 s on 4 vCPUs (Intel Xeon).", "phonopy, phonon density of states from given force constants (10 atoms): 3 s on 4 vCPUs (Intel Xeon).", "phonopy, phonon dispersion from given force constants (10 atoms): 1 s on 4 vCPUs (Intel Xeon).", "Together these used 42 vCPU-hours."]}}